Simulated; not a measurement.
{"title": "The residual resistivity of Ir (fcc) with P on sites of Ir, 2.9 for each 100 of all its sites", "composition, at.%": {"Ir": 97.1, "P": 2.9}, "the perfect crystal": "Ir (fcc), Fm-3m (225)", "series": ["The residual resistivity of Ir (fcc) with P on sites of Ir", "The residual resistivity of Ir (fcc) with defects, about 3 for each 100 of all the crystal's sites", "The residual resistivity of metals with P on sites of the host, about 3 for each 100 of all the crystal's sites"], "method": "The Kubo–Greenwood formula, summed by our own script on the levels and velocities of plane-wave PAW DFT in VASP 6.6.1, in r²SCAN, PBEsol and LDA, all on structures that PBEsol relaxed at 400 eV on 2×2×2 k-points. Each method has one self-consistent run on each cell, on 8 other inequivalent k-points, at 400 eV, with a Gaussian smearing of 0.1 eV and the PBE PAW datasets P and Ir. The runs have no spin, and no moments were tried. A periodic cell conducts perfectly by itself, so each one's conductivity, as a mean over directions, was summed with an added scattering rate η of 0.1 to 0.5 eV (a Lorentzian's half width), and fitted to 1/(ρ + aη) + cη. The result is the cells' mean ρ, and the extrapolation is our own. The atoms are at rest, so it leaves out phonons, as well as grain boundaries, surfaces, spin–orbit coupling and localisation beyond the cell.", "structures found by": "Three supercells of different shapes each had 208 Ir sites. In each, 6 random Ir atoms were replaced by P. Each cell was shaken and relaxed on the learned potential PET-MAD, and PBEsol then relaxed its atoms and its cell. The disorder is frozen in, and wasn't annealed. We didn't calculate whether the crystal would hold so much, or would hold it in this form, so a real film may instead have other defects, clusters or a second phase.", "our tests": "We compared about 680 of our results with about 3 defects for each 100 sites, in PBEsol, with the dilute limit by another method and program, which they needn't match exactly. In hosts with ample carriers, about 530 defects with no spin gave a median of 0.99 times that limit, with four fifths between 0.78 and 1.22 times, and all between 0.3 and 2.5. Another 70 weak scatterers, whose limit is under 5 µΩ·cm, gave 0.8 to 2.3 times, and 34 that were run with spin 0.2 to 1.9. In semimetals and other hosts with few carriers, 46 gave 0.1 to 3.3 times. That leaves out the cases that we call unresolved and ten whose guests lay in another place, and no larger amount was compared. The functionals share these errors, so their spread is no bound on them.", "lab check": "This method narrowly passed its lab check on crystals. r²SCAN (or PBEsol, for three with moments) was off by a factor of 1.32 on average, where our limit for passing is 1.35, against the measured residual resistivities of 21 crystals with 2 to 26% of vacancies or solutes. It gave 0.6 to 1.3 times the measured value, but 3.5 times for one nitride whose perfect crystal is unstable. It put in the right order all ten pairs that differ only in amount, and whose measured values differ by over 20%. None had interstitials or exchanged atoms, and none was of NiAl, TiN, Ru, Mo, Rh or Ir.", "doubts": ["Spin–orbit coupling, which these values lack, raised the resistivity of a lone defect of their sort by 15% in our other runs."], "results": {"r²SCAN": {"the residual resistivity, in µΩ·cm": 14.4, "the same from each cell alone, µΩ·cm": [13.5, 15.0, 14.7], "the same from η of 0.2 to 0.6 eV, µΩ·cm": 15.0, "the same for the perfect crystal, which should give zero, µΩ·cm": 0.1, "states at the Fermi level, per eV and atom": 0.86, "the perfect crystal's states there": 0.81}, "PBEsol": {"the residual resistivity, in µΩ·cm": 14.6, "the same from each cell alone, µΩ·cm": [13.8, 14.8, 15.1], "the same from η of 0.2 to 0.6 eV, µΩ·cm": 15.2, "the same for the perfect crystal, which should give zero, µΩ·cm": 0.1, "states at the Fermi level, per eV and atom": 0.9, "the perfect crystal's states there": 0.84}, "LDA": {"the residual resistivity, in µΩ·cm": 14.5, "the same from each cell alone, µΩ·cm": [13.6, 14.7, 15.0], "the same from η of 0.2 to 0.6 eV, µΩ·cm": 15.0, "the same for the perfect crystal, which should give zero, µΩ·cm": 0.1, "states at the Fermi level, per eV and atom": 0.9, "the perfect crystal's states there": 0.84}}, "the methods' range, as % of their mean": 1, "the resistivity over the number of defects for each 100 of all the sites, µΩ·cm": {"r²SCAN": 5.0, "PBEsol": 5.1, "LDA": 5.0}, "each element's rough share of the states at the Fermi level within the atoms' spheres, in r²SCAN, %": {"Ir": 99, "P": 1}, "the relaxed cells, in PBEsol": {"density, g/cm³": 22.1, "the perfect crystal's density, g/cm³": 22.6, "swelling over the perfect crystal with as many sites, % by volume (unsure by 0.5 points or more)": -0.1, "the largest principal strain of any cell against the perfect crystal, at equal volumes, % (unsure by up to 2 points)": 0.2, "rms move of the atoms from their sites, Å": 0.08, "shortest and typical distance from an atom of the first element to the nearest of the second, Å": {"P–P": [3.17, 4.56], "P–Ir": [2.27, 2.42], "Ir–Ir": [2.59, 2.69]}}, "the first cell": {"vectors, Å": [[3.839, -9.581, 9.583], [3.829, -7.667, -11.497], [13.416, 5.748, 0.007]], "atoms, Å": [["P", 15.33, -0.18, -4.15], ["P", 11.35, -7.56, 7.42], ["P", 3.95, -1.92, -2.3], ["P", 11.15, 2.0, 1.74], ["P", 3.74, 0.49, 0.01], ["P", 3.98, -1.93, 2.26], ["Ir", 17.29, -3.84, -9.58], ["Ir", 17.27, -5.78, -7.65], ["Ir", 17.26, -7.68, -5.74], ["Ir", 15.34, -11.5, -3.83], ["Ir", 17.25, -9.59, -3.82], ["Ir", 19.18, -7.68, -3.82], ["Ir", 15.34, -13.39, -1.9], ["Ir", 17.25, -11.5, -1.9], ["Ir", 19.17, -9.59, -1.9], ["Ir", 11.5, -5.76, -9.57], ["Ir", 13.4, -3.83, -9.57], ["Ir", 15.34, -1.93, -9.56], ["Ir", 9.62, -9.59, -7.65], ["Ir", 11.51, -7.67, -7.65], ["Ir", 13.43, -5.76, -7.65], ["Ir", 15.37, -3.91, -7.73], ["Ir", 9.6, -11.51, -5.74], ["Ir", 11.53, -9.58, -5.73], ["Ir", 13.42, -7.66, -5.74], ["Ir", 15.35, -5.76, -5.75], ["Ir", 17.26, -3.84, -5.75], ["Ir", 9.59, -13.41, -3.83], ["Ir", 11.49, -11.49, -3.83], ["Ir", 13.42, -9.59, -3.82], ["Ir", 15.34, -7.67, -3.83], ["Ir", 17.26, -5.76, -3.83], ["Ir", 9.54, -15.32, -1.91], ["Ir", 11.51, -13.4, -1.91], ["Ir", 13.41, -11.51, -1.91], ["Ir", 15.34, -9.58, -1.91], ["Ir", 17.26, -7.67, -1.91], ["Ir", 15.32, -11.48, 0.01], ["Ir", 17.26, -9.59, 0.01], ["Ir", 19.18, -7.68, 0.02], ["Ir", 5.75, -7.71, -9.63], ["Ir", 7.66, -5.78, -9.57], ["Ir", 9.59, -3.83, -9.57], ["Ir", 5.76, -9.58, -7.68], ["Ir", 7.67, -7.68, -7.68], ["Ir", 9.59, -5.76, -7.66], ["Ir", 11.5, -3.83, -7.65], ["Ir", 13.42, -1.93, -7.66], ["Ir", 15.33, 0.0, -7.65], ["Ir", 5.76, -11.51, -5.74], ["Ir", 7.67, -9.58, -5.74], ["Ir", 9.59, -7.67, -5.74], ["Ir", 11.5, -5.75, -5.73], ["Ir", 13.43, -3.84, -5.75], ["Ir", 15.35, -1.95, -5.77], ["Ir", 7.66, -11.49, -3.84], ["Ir", 9.59, -9.59, -3.83], ["Ir", 11.5, -7.67, -3.82], ["Ir", 13.43, -5.75, -3.83], ["Ir", 15.35, -3.83, -3.83], ["Ir", 7.66, -13.39, -1.91], ["Ir", 9.59, -11.5, -1.91], ["Ir", 11.5, -9.58, -1.9], ["Ir", 13.42, -7.67, -1.91], ["Ir", 15.34, -5.75, -1.91], ["Ir", 17.26, -3.84, -1.91], ["Ir", 7.67, -15.33, 0.01], ["Ir", 9.58, -13.41, 0.01], ["Ir", 11.5, -11.5, 0.01], ["Ir", 13.42, -9.58, 0.01], ["Ir", 15.34, -7.66, 0.0], ["Ir", 17.26, -5.76, 0.01], ["Ir", 13.43, -11.5, 1.93], ["Ir", 15.33, -9.59, 1.9], ["Ir", 17.25, -7.67, 1.94], ["Ir", 3.84, -7.68, -7.66], ["Ir", 5.78, -5.76, -7.68], ["Ir", 7.67, -3.82, -7.64], ["Ir", 5.75, -7.66, -5.73], ["Ir", 7.67, -5.75, -5.73], ["Ir", 9.59, -3.84, -5.75], ["Ir", 11.5, -1.92, -5.74], ["Ir", 13.41, 0.0, -5.74], ["Ir", 5.76, -9.59, -3.83], ["Ir", 7.67, -7.67, -3.83], ["Ir", 9.6, -5.74, -3.83], ["Ir", 11.5, -3.84, -3.82], ["Ir", 13.45, -1.9, -3.82], ["Ir", 5.75, -11.5, -1.91], ["Ir", 7.67, -9.58, -1.91], ["Ir", 9.58, -7.66, -1.91], ["Ir", 11.51, -5.76, -1.91], ["Ir", 13.42, -3.83, -1.91], ["Ir", 15.33, -1.93, -1.9], ["Ir", 7.67, -11.5, 0.01], ["Ir", 9.59, -9.58, 0.01], ["Ir", 11.5, -7.66, 0.01], ["Ir", 13.43, -5.75, 0.01], ["Ir", 15.34, -3.84, 0.01], ["Ir", 7.68, -13.42, 1.93], ["Ir", 9.59, -11.5, 1.93], ["Ir", 11.5, -9.57, 1.93], ["Ir", 13.43, -7.67, 1.93], ["Ir", 15.35, -5.75, 1.93], ["Ir", 17.26, -3.83, 1.93], ["Ir", 13.44, -9.58, 3.84], ["Ir", 15.34, -7.67, 3.84], ["Ir", 17.26, -5.76, 3.85], ["Ir", 3.85, -5.75, -5.75], ["Ir", 5.76, -3.84, -5.74], ["Ir", 7.69, -1.92, -5.77], ["Ir", 3.83, -7.64, -3.81], ["Ir", 5.74, -5.73, -3.81], ["Ir", 7.67, -3.84, -3.82], ["Ir", 9.59, -1.92, -3.82], ["Ir", 11.51, -0.01, -3.81], ["Ir", 13.41, 1.91, -3.8], ["Ir", 5.76, -7.67, -1.91], ["Ir", 7.67, -5.75, -1.91], ["Ir", 9.59, -3.84, -1.91], ["Ir", 11.51, -1.93, -1.91], ["Ir", 13.41, -0.01, -1.89], ["Ir", 5.76, -9.59, 0.01], ["Ir", 7.67, -7.67, 0.0], ["Ir", 9.58, -5.74, 0.0], ["Ir", 11.5, -3.84, 0.01], ["Ir", 13.41, -1.94, 0.01], ["Ir", 15.31, -0.04, 0.0], ["Ir", 5.76, -11.5, 1.93], ["Ir", 7.67, -9.59, 1.93], ["Ir", 9.58, -7.66, 1.92], ["Ir", 11.51, -5.76, 1.93], ["Ir", 13.43, -3.84, 1.93], ["Ir", 15.34, -1.94, 1.93], ["Ir", 7.67, -11.51, 3.84], ["Ir", 9.59, -9.58, 3.83], ["Ir", 11.52, -7.67, 3.84], ["Ir", 13.43, -5.75, 3.84], ["Ir", 15.35, -3.84, 3.86], ["Ir", 13.42, -7.68, 5.78], ["Ir", 15.35, -5.75, 5.78], ["Ir", 17.26, -3.84, 5.76], ["Ir", 15.34, 1.89, -5.71], ["Ir", 3.83, -3.83, -3.78], ["Ir", 5.8, -1.91, -3.82], ["Ir", 7.7, -0.02, -3.86], ["Ir", 3.83, -5.76, -1.91], ["Ir", 5.73, -3.76, -1.83], ["Ir", 7.68, -1.91, -1.89], ["Ir", 9.59, -0.02, -1.9], ["Ir", 11.49, 1.9, -1.9], ["Ir", 13.42, 3.82, -1.89], ["Ir", 3.85, -7.68, 0.0], ["Ir", 5.77, -5.74, 0.01], ["Ir", 7.67, -3.82, 0.01], ["Ir", 9.58, -1.92, 0.01], ["Ir", 11.52, 0.01, 0.04], ["Ir", 13.42, 1.91, 0.03], ["Ir", 5.76, -7.67, 1.92], ["Ir", 7.66, -5.75, 1.91], ["Ir", 9.59, -3.84, 1.93], ["Ir", 11.52, -1.91, 1.93], ["Ir", 13.43, -0.02, 1.94], ["Ir", 5.76, -9.59, 3.84], ["Ir", 7.66, -7.66, 3.82], ["Ir", 9.59, -5.74, 3.83], ["Ir", 11.51, -3.82, 3.83], ["Ir", 13.43, -1.92, 3.85], ["Ir", 15.35, -0.02, 3.85], ["Ir", 5.76, -11.52, 5.79], ["Ir", 7.69, -9.6, 5.79], ["Ir", 9.57, -7.66, 5.73], ["Ir", 11.52, -5.76, 5.76], ["Ir", 13.43, -3.85, 5.76], ["Ir", 15.34, -1.92, 5.76], ["Ir", 13.42, -5.75, 7.68], ["Ir", 15.34, -3.82, 7.67], ["Ir", 1.9, -3.87, -1.9], ["Ir", 5.9, 0.07, -1.91], ["Ir", 3.78, -3.98, 0.01], ["Ir", 4.71, -1.55, -0.06], ["Ir", 7.65, -0.06, 0.03], ["Ir", 9.51, 1.89, -0.04], ["Ir", 11.5, 3.79, 0.03], ["Ir", 3.83, -5.77, 1.92], ["Ir", 5.72, -3.76, 1.85], ["Ir", 7.67, -1.94, 1.91], ["Ir", 9.63, 0.01, 1.93], ["Ir", 3.85, -7.67, 3.84], ["Ir", 5.75, -5.74, 3.83], ["Ir", 7.68, -3.83, 3.83], ["Ir", 9.59, -1.92, 3.84], ["Ir", 11.53, -0.01, 3.85], ["Ir", 5.77, -7.67, 5.75], ["Ir", 7.67, -5.74, 5.74], ["Ir", 9.59, -3.84, 5.75], ["Ir", 11.5, -1.93, 5.75], ["Ir", 5.73, -9.59, 7.69], ["Ir", 7.7, -7.7, 7.69], ["Ir", 9.61, -5.76, 7.68], ["Ir", 1.94, -1.95, -0.02], ["Ir", 5.78, 1.91, 0.03], ["Ir", 1.91, -3.85, 1.91], ["Ir", 5.82, -0.01, 1.93], ["Ir", 3.83, -3.84, 3.82], ["Ir", 3.85, -5.76, 5.76], ["Ir", 3.83, -7.66, 7.67], ["Ir", 13.42, 5.73, 0.01]]}, "run_times": ["relaxations with the learned potential PET-MAD, and not DFT, 4 runs (208 atoms): 32 to 65 s each on 4 vCPUs (AMD EPYC).", "PBEsol relaxation, in VASP, 9 runs (208 atoms): 1,069 to 7,978 s each on 32 vCPUs (AMD EPYC).", "r²SCAN single point with optical matrix elements, in VASP, 6 runs (208 atoms): 3,081 to 12,660 s each on 32 vCPUs (AMD EPYC, Intel Xeon).", "PBEsol single point with optical matrix elements, in VASP, 6 runs (208 atoms): 2,370 to 7,233 s each on 32 vCPUs (AMD EPYC, Intel Xeon).", "LDA single point with optical matrix elements, in VASP, 6 runs (208 atoms): 1,721 to 5,012 s each on 32 vCPUs (AMD EPYC, Intel Xeon)."]}